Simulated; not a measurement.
{"formula": "BaBi2Mo4O16", "space_group": "C2/c", "property": "orbital make-up of the electronic states", "method": {"name": "r²SCAN, with Löwdin's projections of the states", "program": "our DFT code", "known_error": "In our tests on 61 crystals, our DFT code and VASP agreed within 0.05 eV on a centre and 1 point on a share nine times in ten, but another choice of orbitals often changes a share by 10 to 60% of itself, and typically moves a centre by 0.1 eV, or by 0.3 for an early metal's d and 0.7 for a metal's p."}, "notes": ["Our DFT code projects the states on free atoms' orbitals, made orthogonal by Löwdin's method, and our own script averages over energy, so counts and shares are approximate.", "A shell's centre is the mean energy of the middle 80% of its filled states, over all its element's atoms, and its marks are the means around their 10% and 90% points. Its count includes its share of the bonds, so a formally empty shell has one too.", "What a shell has below the lowest energy that is counted, as in the 2s bands of N, O and F, is left out, so its count can be short.", "Energies are from the valence-band top, and states are counted down to −12 eV, or −17 for Ba 5p and Bi 6s. A shell may have gaps between its marks, so its centre is a mean and needn't be a level. Weight in a distant band can pull a mark far out, and the centre too.", "The shares of the highest filled and the lowest empty state are means over any states that are degenerate with them. Those within 0.3 eV can differ, since a flatter band nearby can outweigh that state.", "The rest of the states lies in shells that aren't named, such as most elements' outer s, or in no orbital, as between the atoms. Most metals' empty p shells aren't projected on, so their neighbours' counts and shares take in part of that weight.", "The empty d shell of Ba is projected on for the shares, and not for the counts.", "The d shell of Ba is wide enough to take in part of the neighbours' states, so its weight in the filled states can be too high.", "These states are calculated without spin–orbit coupling, which would split Ba 5p and Bi 6p.", "The remaining notes are on the crystal's structure and ground state.", "With spin–orbit coupling a gap in r²SCAN is usually too narrow, so it needn't be nearer the real one than the gap without."], "caution": "The crystal's structure or ground state is in some doubt; see the notes after the results.", "structure": {"cell": {"a": 5.324, "b": 12.87, "c": 19.54, "beta": 91.58}, "sites": [["Ba", "4e", 0, 0.0291, 0.25], ["Bi", "8f", 0.0023, 0.1489, 0.4615], ["Mo", "8f", 0.003, 0.2609, 0.8483], ["Mo", "8f", 0.0185, 0.4415, 0.0915], ["O", "8f", 0.1173, 0.4178, 0.3317], ["O", "8f", 0.1197, 0.1419, 0.8232], ["O", "8f", 0.1501, 0.3279, 0.049], ["O", "8f", 0.1645, 0.246, 0.5715], ["O", "8f", 0.2082, 0.307, 0.713], ["O", "8f", 0.2366, 0.149, 0.1368], ["O", "8f", 0.2351, 0.4856, 0.4641], ["O", "8f", 0.2455, 0.4578, 0.6063]], "relaxed_in": "r²SCAN", "starting_structure": "a calculated one from the Materials Project"}, "values": {"filled_shells": {"Ba 5p": {"electrons_per_atom": 5.9, "centre_eV": -10.1, "lower_mark_eV": -10.2, "upper_mark_eV": -9.3}, "Bi 6s": {"electrons_per_atom": 1.8, "centre_eV": -7.85, "lower_mark_eV": -9.4, "upper_mark_eV": -0.7}, "Bi 6p": {"electrons_per_atom": 1.1, "centre_eV": -4.06, "lower_mark_eV": -5.3, "upper_mark_eV": -1.8}, "Mo 4d": {"electrons_per_atom": 3.4, "centre_eV": -3.99, "lower_mark_eV": -5.1, "upper_mark_eV": -2.6}, "O 2p": {"electrons_per_atom": 4.8, "centre_eV": -2.38, "lower_mark_eV": -4.7, "upper_mark_eV": -0.7}}, "shares_within_0.3_eV_of_the_valence_band_top_percent": {"O 2p": 80, "Bi 6s": 15, "Mo 4d": 2, "Bi 6p": 1, "the rest": 2}, "shares_within_0.3_eV_of_the_conduction_band_bottom_percent": {"Mo 4d": 53, "O 2p": 25, "Bi 6p": 15, "Ba 5d": 1, "the rest": 6}, "shares_of_the_highest_filled_state_percent": {"O 2p": 79, "Bi 6s": 18, "Bi 6p": 1, "Mo 4d": 1, "the rest": 2}, "shares_of_the_lowest_empty_state_percent": {"Mo 4d": 53, "O 2p": 20, "Bi 6p": 19, "the rest": 8}}, "ground_state": {"method": "r²SCAN", "program": "our DFT code", "energy_above_hull_meV_per_atom": 0, "magnetic_order": "none"}, "notes_on_the_results": {"notes": ["The highest energy at which Ba 5p holds most of the states is −9.99 eV, and the next band begins 0.45 eV above that.", "The remaining notes are on the crystal's structure and ground state.", "The ground state's band edges weren't searched for again with spin–orbit coupling, so its gap with that may be too wide.", "Without spin–orbit coupling, a wide gap in r²SCAN of an oxide of Bi is typically within about 10% of the measured edge of absorption."]}, "run_times": {"this_property": ["Our DFT code, r²SCAN single point with density of states, 2 runs (46 atoms, 75 k-points, 363-point k-mesh for the density of states): 2.6 to 3.2 min each on 16 vCPUs (AMD EPYC).", "Of these, the runs added for the analysis of the shells (methods run: r²SCAN) used 42 vCPU-minutes.", "Of these, the runs added for the analysis of the band edges (methods run: r²SCAN) used 52 vCPU-minutes.", "A calculation may also rest on runs that weren't added for it."]}}